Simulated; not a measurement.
{"formula": "SrCoF6", "space_group": "R-3", "property": "magnetic ordering temperature, exchange couplings and magnons", "method": {"name": "r²SCAN+U (U = 2.3 eV on Co) fit to collinear orders' energies, with a classical Monte Carlo", "program": "The DFT code and UppASD 6.0.2", "known_error": "On oxides and fluorides with a U it was mostly too low, and came within a quarter of the measured ordering temperature for 7 of 9 in our first test but only 1 of 11 in a second, where it gave 0.1 to 2 times the measured one, and it was far too high for a ferromagnetic iodide."}, "notes": ["These values belong to the calculated collinear order, which may well not be the real one, and another order would have others.", "The couplings are from the energies of collinear orders, with the relaxed crystal held. 18 runs were made, in cells of up to 32 atoms. The k-meshes have 24 to 49 points.", "The model leaves out anisotropy, which can hold a collinear order against a small gain.", "The Curie–Weiss temperature is much rougher than an ordering temperature, and can have the wrong sign where couplings compete.", "A coupling's neighbours are the number of such pairs that an atom of its first site has, on average.", "With the same couplings, quantum spins S would have mean-field and Curie–Weiss temperatures (S + 1)/S times as large as these classical ones.", "With a U the couplings and magnons may still be too strong. Classical spins order too low, which can hide that in the temperature.", "The remaining notes are on the crystal's structure and ground state.", "In our tests on five chlorides and bromides, the gap in r²SCAN with a U was up to 1.5 eV too narrow. We have tested no fluoride, whose gap may be several eV too narrow.", "r²SCAN+U can choose the wrong magnetic order, or give one to a crystal that really has none."], "caution": "Some of these results are doubtful; see the notes after them.", "structure": {"cell": {"a": 5.166, "c": 14.229}, "sites": [["Sr", "3a", 0, 0, 0], ["Co", "3b", 0, 0, 0.5], ["F", "18f", 0.0287, 0.4145, 0.0944]], "relaxed_in": "r²SCAN+U (U = 2.3 eV on Co)", "starting_structure": "a calculated one from the Open Quantum Materials Database"}, "values": {"curie_temperature_K": null, "mean_field_temperature_K": null, "curie_weiss_temperature_K": -0.71, "model_keeps_the_order": false, "magnon_bandwidth_meV": null, "mean_spins_with_what_they_induce_μB": {"Co": 1.0}, "chief_couplings": [{"pair": "Co–Co", "distance_Å": 5.17, "neighbours": 6, "J_meV": -0.04}, {"pair": "Co–Co", "distance_Å": 5.6, "neighbours": 6, "J_meV": 0.01}, {"pair": "Co–Co", "distance_Å": 7.62, "neighbours": 6, "J_meV": 0.0}, {"pair": "Co–Co", "distance_Å": 8.95, "neighbours": 6, "J_meV": 0.0}, {"pair": "Co–Co", "distance_Å": 9.21, "neighbours": 6, "J_meV": 0.0}]}, "ground_state": {"method": "r²SCAN+U", "program": "dft", "energy_above_hull_meV_per_atom": 38, "magnetic_order": "ferromagnetic", "kind_of_order_is_decided_in_this_method": false}, "notes_on_the_results": {"notes": ["They are fitted to E = −Σ J e·e over pairs of unit vectors, so a positive J favours parallel spins. There are 6 couplings, out to 9.2 Å, which take in those of longer bonds. Of the couplings, 1 is too small to tell from none, and taken as none. The fit misses the energies by 0.00 meV per spin, where those energies span 0.18 meV per spin. One of the orders lies 0.14 meV per spin below the calculated order.", "All of one atom's couplings add up to: Co −0.18 meV.", "Cooled in UppASD, the model ends in a spiral with a period of about 7.9 Å, 0.15 meV per spin below this order. In that state the Co–Co pairs at 5.17 Å that are parallel in this order have a mean cosine of −0.48, and the Co–Co pairs at 5.60 Å that are parallel in this order have a mean cosine of +0.12.", "In a classical Monte Carlo (UppASD) the cooled state orders at 0.15 K, against 0.43 K in mean field. Since that state isn't the collinear order that was calculated, neither of its temperatures is given as a value.", "The remaining notes are on the crystal's structure and ground state.", "The crystal lies 38 meV per atom above another structure of this formula, one built by analogy with a form of SrNiF₆, in space group R-3m.", "The magnetic order is undecided, since the lowest states are too close to rank with confidence.", "The gap depends on the order: in r²SCAN+U and on the same k-points, another state, with opposed spins and no net moment, has a gap that is 0.15 eV wider."]}, "run_times": {"this_property": ["r²SCAN+U single point, 2 runs (16 atoms, 49 k-points, spin-polarised): 10 to 11 s each on 4 vCPUs (AMD EPYC).", "r²SCAN+U single point, 16 runs (spin-polarised): from 6 s (16 atoms, 48 k-points) to 19 s (32 atoms, 24 k-points) on 16 vCPUs, summing to 3.4 min.", "UppASD, classical Heisenberg Monte Carlo temperature scan with the model's ground state (1 spin and 15 couplings per cell, supercells of some thousands of spins): 34 s on 16 vCPUs (AMD EPYC).", "Together these used 65 vCPU-minutes."]}}